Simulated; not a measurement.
{"material": "amorphous SiO₂/largely crystalline HfO₂ with an oxide layer of 50% B and 50% Dy", "family": "dipole layers between amorphous silica and largely crystalline hafnia", "design": {"dopant": "B", "codopant": "Dy", "share": 50}, "added_cations_1e14_per_cm2": {"B": 3.63, "Dy": 3.63}, "method": "Learned potentials made this structure. NEP89 quenched the two films, and PET-MAD relaxed them, and then, with every mass set to 25 u, melted the middle of the stack at 5000 K, held it at 3200 K for 4.5 ps, cooled it to 1400 K in 9 ps and then to 100 K, and relaxed it. r²SCAN in our DFT code at 500 eV (PAW, Γ point, dipole correction) then relaxed it for up to 12 steps, towards 0.12 eV/Å. Atoms tagged 0 stayed where the potentials put them, and those tagged 2 moved as one body. The undoped stacks' and crystalline oxides' values were calculated beforehand in our DFT code, with the same PAW files. A threshold shift is the vacuum step of a blank, which is the same stack with a layer of HfO₂, less this stack's. The learned potential is poor for open 4f shells, so it melted Y in place of Dy, and only the DFT relaxation tells the two apart. There Dy is trivalent, with its 4f electrons held in the core, so their levels are left out of the gap.", "check_against_measurements": "This method missed its check: for six elements, differences between mean shifts were 0.32 V off, where 0.25 was allowed and predicting no change gives 0.44. That supports a large change's direction, and not its size. The other quantities are unchecked. No measured shift was compared for B. Measured with Dy alone, in other stacks: about −0.25 V from a 1 nm cap, of which an unknown share reached the interface (Van Elshocht et al., Journal of Vacuum Science and Technology B 27, 209, 2009).", "limits": "There is no silicon channel, gate metal or fixed charge, and the layer was put at the interface by hand. The potentials have no explicit long-range electrostatics. PET-MAD's energies favour large dipoles more than r²SCAN's do, so it probably exaggerates differences between layers. The slab's free faces can set its gap. The melt's height is fixed by an assumed volume for each oxide, which the added thickness mostly repeats.", "note": "This is one small glass. Its step scatters from glass to glass by 0.6 to 1.2 V, depending on the layer, so only the mean of many is a prediction. A state's shares are as our DFT code divides it among the atoms, and another division would give other shares.", "caution": "Some of these results are doubtful; see the notes after them.", "zero_of_the_shifts": "The blank only adds HfO₂ to HfO₂, which should shift nothing, yet its vacuum step lies 0.26 ± 0.05 V from that of the stack with no layer, for an unknown cause. So the zero of these shifts is unsure by about that much, and those from the blank were mostly more negative than the measured ones.", "threshold_shift_of_all_cells_V": {"mean": -0.361, "standard_error": 0.077, "cells": 128, "mean_from_the_stack_with_no_layer": -0.097}, "r2SCAN": {"vacuum_step_hafnia_less_silica_eV": -0.723, "slab_gap_eV": 4.326, "highest_filled_state_shares": {"Si": 0.0, "O": 0.95, "Hf": 0.03, "B": 0.0, "Dy": 0.02}, "lowest_empty_state_shares": {"Si": 0.0, "O": 0.41, "Hf": 0.59, "B": 0.0, "Dy": 0.0}, "threshold_shift_V": -0.518, "largest_force_left_eV_per_angstrom": 0.118, "dopants": {"B": {"effective_coordination_number": 2.72, "oxygen_bond_angstrom": 1.339, "share_of_its_oxygens_on_Si": 0.2, "share_of_its_oxygens_on_Hf": 0.3}, "Dy": {"effective_coordination_number": 5.2, "oxygen_bond_angstrom": 2.249, "share_of_its_oxygens_on_Si": 0.29, "share_of_its_oxygens_on_Hf": 0.47}}, "Si_O_Si_bridges": 45, "oxygens_on_one_Si": 6, "O_O_bonds": 0}, "structure_from_the_learned_potentials": {"cell_angstrom": [10.5, 10.5, 29.0], "elements": "Si Si O O O O Si Si O Si Si Si O O Si O O O O O Si Si Si O Si Si O O Si Si O Si O O O O O Si Si O O O O O O O O O O O Si O Si O O O Si O O O Si O O O O O O O O Si Si O O O O O Hf Hf Hf O O O Hf O O O O O Hf O Hf O Hf O O O O Hf O O Hf O Hf Hf Hf O O Hf Hf O Hf O O O O O Hf O O O O O Hf Hf Hf O Hf O Hf O O O O O O Hf O O O O O Hf O Hf O B Dy O O O B O O O O B Dy O B Dy O O Dy O", "tags": "11101110100010000010101010011111000100001110011001001010010111100110010111211111121212222121212112221222111211222212111221212112221111222222112111111111111111111111", "positions_angstrom": [[3.366, 3.188, 12.59], [8.139, 1.03, 9.278], [2.248, 5.878, 9.7], [2.651, 1.291, 7.265], [2.314, 1.961, 12.674], [9.583, 8.63, 11.778], [1.766, 0.437, 12.433], [8.625, 1.405, 6.156], [7.765, 6.649, 12.292], [2.862, 2.906, 7.196], [1.826, 6.92, 8.549], [10.411, 3.842, 6.106], [2.328, 10.047, 13.664], [6.499, 3.457, 7.429], [7.624, 4.631, 7.473], [4.256, 3.054, 6.274], [7.015, 5.874, 6.65], [8.949, 10.359, 5.733], [4.885, 8.562, 13.506], [7.37, 8.236, 5.608], [9.27, 10.265, 11.907], [3.783, 0.12, 7.303], [2.404, 4.284, 9.894], [3.461, 9.398, 6.272], [8.731, 7.382, 11.192], [7.291, 8.768, 8.814], [8.755, 1.414, 7.799], [9.835, 6.322, 10.613], [10.384, 4.869, 11.14], [7.724, 3.92, 10.326], [6.585, 2.896, 14.633], [4.125, 7.694, 12.4], [2.096, 7.242, 5.403], [6.136, 8.044, 7.924], [7.091, 1.838, 5.67], [2.683, 7.022, 13.029], [9.135, 4.276, 7.019], [0.604, 6.722, 5.89], [6.324, 7.329, 6.46], [3.176, 3.6, 8.654], [2.923, 4.332, 13.663], [0.142, 0.378, 12.558], [7.47, 2.385, 9.882], [7.843, 4.937, 9.037], [9.776, 2.42, 5.524], [7.64, 7.944, 10.135], [1.673, 8.372, 9.315], [1.421, 3.504, 6.689], [3.222, 7.095, 7.726], [9.057, 3.959, 11.272], [3.409, 7.758, 6.247], [8.639, 8.682, 7.855], [6.423, 5.688, 12.328], [4.869, 7.239, 5.739], [3.752, 8.46, 11.014], [10.0, 7.893, 5.625], [8.78, 8.806, 6.206], [2.178, 10.48, 10.916], [7.026, 10.352, 9.062], [6.538, 4.488, 11.247], [1.94, 5.596, 13.515], [5.059, 6.453, 11.953], [0.834, 3.935, 10.18], [5.224, 0.85, 7.078], [3.758, 9.966, 8.764], [0.718, 5.207, 12.501], [3.319, 3.896, 11.149], [0.204, 5.249, 5.269], [0.657, 6.54, 7.507], [2.846, 9.323, 9.978], [5.748, 2.313, 6.557], [9.153, 0.434, 10.402], [3.622, 2.389, 19.812], [6.176, 2.506, 20.104], [7.866, 2.446, 23.725], [8.696, 6.846, 17.142], [7.338, 5.84, 18.391], [4.73, 4.172, 19.615], [4.809, 7.702, 19.572], [3.367, 7.592, 18.093], [2.334, 2.173, 16.062], [2.616, 5.95, 23.719], [10.028, 7.664, 19.619], [10.307, 2.449, 23.668], [8.861, 5.979, 19.735], [7.868, 5.944, 23.72], [2.609, 9.45, 23.723], [10.261, 7.701, 21.711], [9.012, 7.698, 23.298], [1.371, 6.054, 14.949], [6.425, 9.446, 22.198], [0.977, 2.65, 19.976], [9.013, 0.695, 23.3], [0.921, 5.876, 20.081], [7.538, 4.192, 21.908], [8.917, 2.396, 19.826], [5.962, 1.0, 18.072], [3.759, 0.697, 23.298], [5.012, 0.696, 21.713], [7.541, 0.693, 21.912], [2.189, 2.391, 18.364], [5.012, 7.695, 21.711], [3.76, 7.699, 23.295], [3.762, 4.198, 23.3], [9.824, 0.52, 19.461], [3.576, 9.418, 19.797], [0.752, 4.409, 17.88], [1.176, 5.951, 22.192], [6.982, 9.657, 17.828], [6.303, 7.613, 18.154], [6.426, 5.945, 22.197], [7.54, 7.697, 21.91], [5.012, 4.196, 21.715], [10.263, 0.697, 21.712], [0.792, 9.385, 20.042], [10.308, 5.95, 23.665], [2.222, 5.935, 18.514], [3.329, 0.637, 17.95], [2.143, 9.282, 16.283], [2.29, 7.701, 21.904], [2.291, 0.7, 21.906], [6.113, 9.527, 19.894], [6.425, 2.443, 22.198], [7.393, 2.486, 18.465], [1.173, 9.45, 22.193], [8.628, 4.139, 17.965], [4.708, 0.65, 19.606], [10.304, 9.45, 23.667], [1.176, 2.449, 22.195], [2.614, 2.45, 23.724], [6.101, 4.203, 18.096], [9.766, 7.572, 15.21], [8.412, 0.778, 17.935], [6.151, 5.906, 20.074], [5.05, 9.446, 23.666], [9.013, 4.194, 23.295], [5.056, 2.446, 23.672], [5.058, 5.95, 23.671], [7.861, 9.446, 23.731], [2.29, 4.199, 21.908], [3.656, 5.925, 19.941], [10.035, 4.165, 19.553], [10.262, 4.195, 21.71], [2.103, 9.345, 18.33], [4.869, 2.783, 12.946], [1.352, 2.746, 15.478], [3.734, 0.162, 15.69], [5.339, 0.935, 14.32], [5.567, 9.652, 16.336], [8.052, 8.95, 16.138], [7.036, 4.213, 14.546], [8.003, 10.397, 12.863], [0.83, 7.575, 18.105], [6.28, 5.114, 13.816], [0.818, 0.691, 18.19], [8.834, 7.832, 16.155], [1.251, 8.32, 14.643], [8.81, 9.175, 19.197], [5.606, 2.214, 13.958], [9.948, 5.196, 16.014], [3.264, 4.188, 18.105], [8.134, 4.594, 15.182], [6.612, 9.593, 14.334], [0.335, 3.311, 15.045]]}, "structure_after_r2SCAN": {"cell_angstrom": [10.5, 10.5, 29.0], "elements": "Si Si O O O O Si Si O Si Si Si O O Si O O O O O Si Si Si O Si Si O O Si Si O Si O O O O O Si Si O O O O O O O O O O O Si O Si O O O Si O O O Si O O O O O O O O Si Si O O O O O Hf Hf Hf O O O Hf O O O O O Hf O Hf O Hf O O O O Hf O O Hf O Hf Hf Hf O O Hf Hf O Hf O O O O O Hf O O O O O Hf Hf Hf O Hf O Hf O O O O O O Hf O O O O O Hf O Hf O B Dy O O O B O O O O B Dy O B Dy O O Dy O", "tags": "11101110100010000010101010011111000100001110011001001010010111100110010111211111121212222121212112221222111211222212111221212112221111222222112111111111111111111111", "positions_angstrom": [[3.288, 3.157, 12.547], [8.15, 1.011, 9.268], [2.24, 5.896, 9.707], [2.651, 1.291, 7.265], [2.202, 1.954, 12.599], [9.555, 8.581, 11.819], [1.708, 0.426, 12.308], [8.625, 1.405, 6.156], [7.674, 6.604, 12.252], [2.862, 2.906, 7.196], [1.826, 6.92, 8.549], [10.411, 3.842, 6.106], [2.338, 9.957, 13.421], [6.499, 3.457, 7.429], [7.624, 4.631, 7.473], [4.256, 3.054, 6.274], [7.015, 5.874, 6.65], [8.949, 10.359, 5.733], [4.824, 8.477, 13.35], [7.37, 8.236, 5.608], [9.235, 10.235, 11.853], [3.783, 0.12, 7.303], [2.363, 4.296, 9.861], [3.461, 9.398, 6.272], [8.684, 7.347, 11.201], [7.291, 8.768, 8.814], [8.755, 1.414, 7.799], [9.797, 6.312, 10.605], [10.35, 4.845, 11.088], [7.707, 3.893, 10.304], [6.44, 2.909, 14.543], [4.041, 7.642, 12.253], [2.096, 7.242, 5.403], [6.136, 8.044, 7.924], [7.091, 1.838, 5.67], [2.636, 6.941, 12.895], [9.135, 4.276, 7.019], [0.604, 6.722, 5.89], [6.324, 7.329, 6.46], [3.176, 3.6, 8.654], [2.874, 4.274, 13.659], [0.095, 0.319, 12.547], [7.48, 2.356, 9.869], [7.843, 4.937, 9.037], [9.776, 2.42, 5.524], [7.632, 7.961, 10.142], [1.606, 8.393, 9.238], [1.421, 3.504, 6.689], [3.222, 7.095, 7.726], [9.031, 3.94, 11.255], [3.409, 7.758, 6.247], [8.639, 8.682, 7.855], [6.3, 5.679, 12.209], [4.869, 7.239, 5.739], [3.624, 8.479, 10.941], [10.0, 7.893, 5.625], [8.78, 8.806, 6.206], [2.059, 10.544, 10.762], [7.026, 10.352, 9.062], [6.494, 4.437, 11.192], [1.911, 5.545, 13.457], [4.992, 6.456, 11.698], [0.781, 3.952, 10.071], [5.224, 0.85, 7.078], [3.758, 9.966, 8.764], [0.702, 5.148, 12.433], [3.231, 3.914, 11.139], [0.204, 5.249, 5.269], [0.657, 6.54, 7.507], [2.76, 9.353, 9.906], [5.748, 2.313, 6.557], [9.2, 0.379, 10.338], [3.291, 2.265, 19.421], [5.844, 2.378, 19.695], [7.52, 2.309, 23.321], [8.528, 6.797, 16.925], [7.049, 5.712, 18.017], [4.426, 4.039, 19.201], [4.506, 7.566, 19.169], [3.095, 7.464, 17.688], [2.029, 2.024, 15.689], [2.27, 5.814, 23.314], [9.704, 7.524, 19.2], [9.961, 2.312, 23.264], [8.534, 5.836, 19.396], [7.522, 5.808, 23.316], [2.263, 9.313, 23.318], [9.915, 7.565, 21.307], [8.666, 7.561, 22.893], [1.288, 6.063, 14.842], [6.079, 9.309, 21.793], [0.626, 2.472, 19.571], [8.667, 0.558, 22.896], [0.604, 5.744, 19.669], [7.192, 4.056, 21.504], [8.581, 2.284, 19.451], [5.676, 0.878, 17.691], [3.413, 0.56, 22.894], [4.665, 0.559, 21.309], [7.194, 0.557, 21.508], [1.876, 2.264, 17.974], [4.666, 7.558, 21.307], [3.413, 7.562, 22.891], [3.416, 4.061, 22.895], [9.545, 0.426, 19.079], [3.277, 9.288, 19.408], [0.478, 4.26, 17.511], [0.83, 5.814, 21.788], [6.728, 9.539, 17.54], [6.045, 7.479, 17.8], [6.08, 5.808, 21.792], [7.193, 7.56, 21.506], [4.665, 4.06, 21.31], [9.917, 0.56, 21.308], [0.477, 9.248, 19.642], [9.962, 5.813, 23.261], [1.942, 5.81, 18.11], [3.04, 0.515, 17.574], [1.876, 9.176, 15.928], [1.943, 7.565, 21.499], [1.945, 0.564, 21.502], [5.801, 9.401, 19.515], [6.079, 2.306, 21.794], [7.099, 2.367, 18.066], [0.827, 9.314, 21.788], [8.354, 4.029, 17.581], [4.399, 0.539, 19.212], [9.957, 9.314, 23.263], [0.83, 2.313, 21.79], [2.268, 2.313, 23.319], [5.812, 4.079, 17.69], [9.568, 7.472, 14.945], [8.142, 0.673, 17.553], [5.825, 5.754, 19.668], [4.704, 9.309, 23.261], [8.667, 4.058, 22.891], [4.71, 2.309, 23.267], [4.712, 5.813, 23.267], [7.515, 9.31, 23.326], [1.944, 4.062, 21.504], [3.34, 5.796, 19.54], [9.721, 4.039, 19.17], [9.916, 4.059, 21.305], [1.806, 9.218, 17.965], [4.784, 2.698, 12.815], [1.097, 2.665, 15.097], [3.553, 0.018, 15.399], [5.286, 0.886, 14.203], [5.336, 9.471, 16.052], [7.863, 8.855, 15.866], [6.818, 4.241, 14.383], [7.925, 10.402, 12.719], [0.559, 7.446, 17.718], [5.99, 5.1, 13.672], [0.529, 0.55, 17.789], [8.648, 7.747, 15.901], [1.008, 8.284, 14.28], [8.51, 9.08, 18.861], [5.517, 2.168, 13.851], [9.786, 5.174, 15.743], [2.979, 4.055, 17.697], [7.936, 4.698, 14.913], [6.5, 9.536, 14.136], [0.131, 3.322, 14.671]]}, "notes_on_the_results": {"known_limit": "Where our DFT code holds a lanthanide's 4f shell in the core, it uses pslibrary's PAW files with an added f projector. That projector was set by agreement with VASP, so a repeat in VASP isn't wholly independent. "}, "run_times": ["melt and quench of 2 cells with the learned potential PET-MAD, 64 runs (164 atoms): 2,063 to 5,415 s each on 4 vCPUs (AMD EPYC, Intel Xeon).", "r²SCAN relaxation in our DFT code, 128 runs (164 atoms): 121 to 945 s each on 16 vCPUs (AMD EPYC, Intel Xeon).", "HSE06 single point in our DFT code, 4 runs (164 atoms): 488 to 1,310 s each on 16 vCPUs (AMD EPYC, Intel Xeon)."]}